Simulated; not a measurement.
{"material": "amorphous Si₆₂Al₂₆Li₁₂ oxide", "nominal_atomic_percent": {"Al": 9.67, "Li": 4.46, "O": 62.83, "Si": 23.05}, "how_its_cells_were_made": "The learned potential PET-MAD-S 1.6 cooled 6 melts of about 100 atoms (starting temperature 4200 to 4500 K) at 120 K/ps, with its pressure corrected to DFT's, to 45% of their starting temperature, and then to 300 K in a few ps. VASP, in r²SCAN+rVV10 without spin, then relaxed each glass's atoms and volume at 0 K. Springs kept the hot anions from pairing. So fast a quench leaves more disorder than a real glass has, and the composition may really crystallise or unmix.", "cell": "Number 1 of 6. One cell's values scatter about the glass's.", "atoms_in_the_cell": {"Al": 10, "Li": 4, "O": 63, "Si": 23}, "structure": {"method": "A learned potential's quench, last relaxed in r²SCAN+rVV10 by our DFT code.", "cubic_cell_side_angstrom": 11.095, "positions_angstrom": {"Al": [[7.08, 9.14, 10.23], [9.52, 6.26, 6.88], [4.2, 2.67, 9.69], [6.42, 10.48, 3.63], [1.97, 0.59, 9.89], [7.07, 6.41, 10.69], [1.88, 8.77, 5.14], [6.3, 2.13, 1.89], [6.36, 6.15, 5.93], [3.81, 4.9, 8.0]], "Li": [[1.86, 0.6, 4.34], [3.28, 1.15, 1.82], [2.51, 2.18, 7.3], [8.5, 5.53, 4.08]], "O": [[8.48, 6.87, 2.62], [1.62, 10.06, 10.24], [9.71, 7.85, 7.41], [6.04, 10.46, 10.46], [7.4, 9.4, 2.67], [6.83, 5.25, 9.44], [8.51, 9.14, 9.34], [10.05, 0.84, 0.55], [5.98, 7.68, 9.84], [3.54, 8.33, 10.56], [5.42, 5.23, 7.2], [4.1, 7.76, 7.94], [10.41, 2.9, 4.64], [4.81, 9.99, 3.36], [3.84, 5.95, 1.03], [5.05, 1.13, 1.14], [3.39, 1.47, 3.71], [2.11, 5.05, 8.13], [9.38, 4.43, 2.65], [0.76, 3.11, 6.84], [7.62, 7.99, 0.44], [10.62, 10.18, 8.27], [1.57, 0.75, 8.19], [2.15, 9.94, 3.84], [4.98, 3.31, 4.74], [3.51, 8.34, 5.52], [6.14, 1.24, 3.48], [7.72, 1.95, 0.97], [1.54, 5.85, 10.71], [7.79, 5.73, 6.98], [10.8, 7.79, 9.8], [6.96, 10.47, 5.26], [1.27, 5.52, 5.88], [7.09, 0.66, 7.54], [1.42, 1.71, 0.02], [0.6, 5.01, 3.48], [10.49, 5.14, 7.77], [1.4, 9.62, 6.56], [10.43, 6.27, 0.9], [3.73, 0.91, 10.0], [4.35, 5.57, 3.54], [9.9, 6.04, 5.17], [5.88, 7.19, 2.11], [0.85, 7.6, 4.39], [4.98, 1.02, 5.87], [3.34, 3.75, 10.76], [9.32, 2.1, 6.98], [5.18, 9.94, 7.18], [10.05, 3.15, 0.01], [1.25, 8.1, 0.82], [3.0, 10.08, 1.39], [5.95, 3.77, 2.34], [8.55, 1.65, 9.48], [6.71, 5.25, 4.5], [7.19, 3.24, 7.74], [0.3, 2.64, 2.23], [3.38, 7.89, 2.7], [4.01, 5.91, 9.59], [7.94, 5.34, 0.61], [5.97, 7.77, 5.99], [3.93, 3.18, 8.08], [5.82, 2.11, 9.99], [0.21, 0.73, 6.02]], "Si": [[9.94, 8.74, 8.72], [0.03, 2.09, 0.71], [8.92, 1.91, 11.03], [5.51, 4.44, 3.72], [9.11, 5.69, 1.61], [5.28, 0.75, 10.68], [2.32, 9.15, 0.22], [0.38, 6.12, 4.68], [4.67, 8.51, 6.58], [6.1, 11.07, 6.45], [4.39, 7.54, 9.48], [7.34, 7.94, 2.08], [4.35, 6.68, 2.37], [6.86, 4.76, 7.97], [8.04, 1.88, 7.97], [4.78, 1.72, 4.42], [10.74, 3.71, 3.26], [10.67, 2.23, 6.12], [0.66, 10.8, 7.3], [0.41, 7.01, 11.04], [3.05, 5.31, 10.88], [3.38, 9.5, 2.9], [0.84, 4.74, 7.23]]}}, "density": {"method": "The volume that VASP's r²SCAN+rVV10 gave after the learned potential's quench.", "known_error": "It was 4% from the measured density (root mean square) in 45 oxide glasses and dense films.", "g_per_cm3": 2.37}, "thermal_conductivity": {"method": "Calculated by the harmonic theory of Allen and Feldman, in r²SCAN+rVV10 without spin, by our plane-wave PAW DFT code. That relaxed the cell's atoms again at its volume, to 0.003 eV/Å, and found its force constants by perturbation theory, at 500 eV and Γ. They were interpolated to 4×4×4 wavevectors, with the long-ranged forces of the Born charges. A mode's diffusivity sums its couplings to the others by the heat flux, and we gave that sum's delta function a Gaussian's standard deviation of 1.5 meV, which is four spacings of the lower half of the modes. The modes have Bose–Einstein statistics, and the structure is frozen at every temperature. Anharmonicity, the long free paths of sound waves, any electrons' heat and a film's interfaces are left out.", "known_error": "It usually reads low, and it failed its check on films. For about 55 bulk oxide glasses at room temperature, it gave a median 0.8 of the measured value, and 0.65 to 1.1 for eight in ten. About a quarter of those were measured as diffusivities, which we multiplied by our own heat capacities. For 19 oxide and nitride films the median was 0.8 too, but that range was 0.5 to 1.6, and it predicted the changes between one laboratory's films no better than assuming none. In–Zn and In–Ga–Zn oxides read 0.45 to 0.75, and no oxide of Hf or Zr could be checked. Other temperatures are nearly unchecked, and the cold values can be much lower still, as Si₃N₄'s was at 100 K.", "at_300_k_w_per_m_k": 1.01, "along_x_y_and_z_at_300_k_w_per_m_k": [0.949, 1.06, 1.01], "by_temperature_w_per_m_k": {"100 K": 0.489, "150 K": 0.69, "200 K": 0.831, "250 K": 0.933, "300 K": 1.01, "400 K": 1.11, "500 K": 1.18, "600 K": 1.22}}, "dielectric_response": {"method": "Perturbation theory in r²SCAN+rVV10 by our DFT code, on a shifted 2×2×2 mesh, with the ions' part from the harmonic modes at Γ. One soft mode can dominate that part in a cell.", "known_error": "These weren't themselves checked against measurements. In 356 oxide cells both constants were a median 2% above those of a method in VASP, whose static constant erred by about 25% against measured oxides. That one was 1.6 to 1.8 times too high for five of nine films with much La or Zr, and only 0.4 to 0.6 of the four highest measured constants, those of Nb₂O₅, SrTa₂O₆, LaLuO₃ and a bismuth borate.", "electronic_dielectric_constant": 2.29, "static_dielectric_constant": 4.75, "mean_born_charges_e": {"Al": 2.63, "Li": 1.05, "O": -1.64, "Si": 3.16}}, "run_times": ["r²SCAN+rVV10 relaxation, perturbation theory with a field and Allen–Feldman sums in our DFT code (100 atoms): 402 s on 16 vCPUs (AMD EPYC)."]}